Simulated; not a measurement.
{"formula": "Cs2Ag2TiS4", "space_group": "P4_2/mcm", "property": "relaxed structure and ground state", "method": {"name": "rev-vdW-DF2", "program": "VASP 6.6.1", "in_general": "The crystal is relaxed with density functional theory in VASP, a plane-wave PAW code, using rev-vdW-DF2, a nonlocal van der Waals functional, with spin. DFT starts from a learned potential's guess (PET-MAD or PET-OMat) where that lies near the starting structure, and from the starting structure too where the guess goes far. A few collinear magnetic orders are tried wherever a moment survives, and the relaxation keeps the starting symmetry unless such an order lowers it. All this is at 0 K, for perfectly ordered crystals, without zero-point energy, spin–orbit coupling or a Hubbard U. VASP gives the energies, forces and stresses, and our own optimiser moves the atoms and the cell, with the stress corrected for the finite cutoff."}, "values": {"volume_Å3_per_atom": 27.28, "density_g_per_cm3": 4.45, "formation_energy_eV_per_atom": -1.082, "band_gap_eV": 1.5, "least_direct_gap_eV": 1.82, "magnetic_order": "none"}, "structure": {"cell": {"a": 6.004, "c": 13.623}, "sites": [["Cs", "4i", 0.2702, 0.2702, 0], ["Ag", "4e", 0, 0.5, 0.25], ["Ti", "2b", 0, 0, 0.25], ["S", "8o", 0.2159, 0.2159, 0.3521]], "relaxed_in": "rev-vdW-DF2", "starting_structure": "a measured one from the Crystallography Open Database", "before_relaxation": {"space_group": "P4_2/mcm", "cell": {"a": 6.024, "c": 13.566}, "sites": [["Cs", "4i", 0.2714, 0.2714, 0], ["Ag", "4e", 0, 0.5, 0.25], ["Ti", "2b", 0, 0, 0.25], ["S", "8o", 0.2148, 0.2148, 0.3519]]}}, "measured": ["Measured at 153 K: a = 6.024 Å and c = 13.566 Å (Huang and Ibers, Inorganic Chemistry, 2001; COD 4319682). The relaxed volume is 0.2% smaller. In the measured cell, the relaxed fractional coordinates put every atom within 0.01 Å of its measured place."], "notes_on_the_results": {"notes": ["Relaxed Cs₂Ag₂TiS₄: space group P4_2/mcm, 18 atoms in the primitive cell, 27.28 Å³ per atom, 4.45 g/cm³", "Neighbours: Cs has 8 S (4 at 3.56 and 4 at 3.70 Å) [CsS₈ cube]. Ag has 4 S at 2.55 Å and 2 Ti at 3.00 Å [AgS₄ tetrahedron, angles 96 to 119°]. Ti has 4 S at 2.30 Å and 4 Ag at 3.00 Å [TiS₄ tetrahedron]. S has 1 Ti at 2.30 Å, 2 Ag at 2.55 Å and 4 Cs (2 at 3.56 and 2 at 3.70 Å). The shortest Cs–Cs distance is 3.90 Å.", "Formation energy: −1.082 eV per atom, from bcc Cs (space group Im-3m), fcc Ag (space group Fm-3m), ω-Ti (space group P6/mmm; rev-vdW-DF2 puts this form 11 meV per atom lower than hcp Ti) and orthorhombic S₈ (space group Fddd).", "Magnetism: no moments survive from a start with parallel spins.", "Band gap (rev-vdW-DF2): 1.50 eV, indirect, from M to Γ. The least direct gap is 1.82 eV, at M."]}, "run_times": {"this_calculation": ["VASP, rev-vdW-DF2 single point, 2 runs (18 atoms): 3.5 min (18 k-points, spin-polarised, light settings) and 3.9 min (75 k-points) on 32 vCPUs (Intel Xeon).", "The learned potential PET-OMat, finite-difference Hessian to precondition DFT's relaxation (18 atoms): 9 s on 4 vCPUs (AMD EPYC).", "VASP, rev-vdW-DF2 relaxation (18 atoms, 18 k-points, 4 steps): 7.1 min on 32 vCPUs (Intel Xeon).", "VASP, rev-vdW-DF2 single point with band energies (18 atoms, 18 k-points, bands at 41 k-points): 2.0 min on 32 vCPUs (AMD EPYC).", "Together these used 8.8 vCPU-hours."]}}